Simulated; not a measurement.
{"material": "amorphous As₃₆Ga₁₉Se₄₅", "nominal_atomic_percent": {"As": 36.0, "Ga": 19.0, "Se": 45.0}, "how_its_cells_were_made": "A learned potential (a NEP) cooled 6 melts of about 100 atoms (starting temperature 1200 K) at 0.7 K/ps, under 0.3 GPa, and another, PET-MAD, annealed them. VASP, in r²SCAN+rVV10 without spin, then relaxed each glass's atoms and volume at 0 K. The melts were cooled under a load, which was chosen to bring six trial glasses near their measured densities. So fast a quench leaves more disorder than a real glass has, and the composition may really crystallise or unmix.", "cell": "Number 5 of 6. One cell's values scatter about the glass's.", "atoms_in_the_cell": {"As": 35, "Ga": 19, "Se": 44}, "structure": {"method": "A learned potential's quench, last relaxed in r²SCAN+rVV10 by our DFT code.", "cubic_cell_side_angstrom": 13.832, "positions_angstrom": {"As": [[6.49, 4.46, 9.69], [11.06, 7.52, 7.54], [7.52, 12.06, 7.11], [7.15, 7.38, 5.03], [2.53, 1.88, 11.83], [4.35, 5.51, 4.32], [7.8, 1.75, 7.26], [9.96, 0.89, 8.1], [3.73, 8.62, 0.47], [9.97, 4.64, 8.36], [7.78, 9.03, 10.75], [5.54, 5.01, 12.0], [7.94, 4.23, 7.03], [8.83, 5.57, 5.09], [2.87, 4.1, 5.76], [5.95, 10.1, 7.7], [7.74, 8.41, 8.29], [11.91, 5.56, 12.23], [1.5, 5.69, 13.17], [12.89, 13.77, 6.44], [2.24, 5.83, 3.0], [9.57, 4.63, 12.28], [9.25, 8.78, 4.72], [7.55, 2.18, 9.76], [5.0, 3.82, 2.62], [9.13, 10.44, 8.05], [11.46, 2.0, 6.49], [3.42, 6.22, 0.85], [9.09, 11.18, 10.38], [3.09, 4.34, 11.69], [9.99, 2.66, 9.82], [1.61, 12.56, 10.74], [6.9, 12.42, 10.32], [10.89, 6.95, 5.13], [5.68, 10.27, 10.19]], "Ga": [[8.6, 0.09, 13.56], [5.42, 11.97, 4.22], [12.47, 9.52, 12.21], [3.2, 7.05, 9.58], [13.01, 4.33, 1.78], [0.16, 11.61, 4.08], [4.61, 1.57, 5.28], [2.95, 9.38, 2.63], [5.36, 0.68, 12.8], [2.29, 12.7, 7.16], [11.12, 2.76, 3.29], [6.97, 0.71, 2.22], [11.7, 12.5, 12.52], [10.23, 6.36, 1.68], [1.15, 11.55, 0.28], [6.84, 7.45, 2.55], [2.73, 8.99, 5.83], [12.21, 10.75, 1.37], [13.64, 6.8, 9.77]], "Se": [[13.73, 0.12, 4.23], [13.08, 4.53, 10.42], [9.18, 8.51, 2.31], [0.96, 0.75, 7.7], [12.54, 6.67, 1.71], [6.52, 5.31, 1.49], [2.83, 11.53, 12.46], [8.98, 6.62, 13.46], [4.51, 1.24, 10.61], [1.41, 7.98, 3.95], [2.95, 11.5, 9.14], [2.06, 11.65, 2.52], [8.59, 5.71, 10.16], [6.59, 2.4, 4.01], [10.12, 1.14, 4.7], [6.69, 12.39, 12.75], [11.24, 2.91, 0.87], [4.56, 13.15, 6.21], [6.03, 9.08, 1.02], [10.54, 10.5, 13.45], [1.46, 8.17, 10.73], [3.84, 7.48, 7.3], [2.62, 2.27, 4.21], [4.55, 3.04, 7.15], [0.13, 9.32, 0.26], [9.05, 13.38, 1.97], [13.09, 3.73, 4.12], [3.34, 1.19, 0.13], [2.66, 4.7, 9.42], [4.64, 9.65, 4.39], [12.0, 10.37, 3.64], [7.76, 11.82, 4.76], [1.07, 10.77, 6.23], [11.37, 9.98, 7.44], [5.05, 13.13, 2.2], [11.54, 7.67, 10.95], [13.37, 7.01, 7.39], [5.12, 7.19, 11.16], [7.1, 2.02, 0.04], [13.1, 13.03, 0.61], [1.2, 3.7, 0.65], [12.96, 11.4, 10.71], [9.29, 4.46, 3.0], [10.24, 0.38, 11.9]]}}, "density": {"method": "The volume that VASP's r²SCAN+rVV10 gave after the learned potential's quench.", "known_error": "It was about 4% under the measured density in 32 chalcogenide glasses and films.", "g_per_cm3": 4.66}, "thermal_conductivity": {"method": "Calculated by the harmonic theory of Allen and Feldman, in r²SCAN+rVV10 without spin, by our plane-wave PAW DFT code. That relaxed the cell's atoms again at its volume, to 0.003 eV/Å, and found its force constants by perturbation theory, at 420 eV and Γ. They were interpolated to 4×4×4 wavevectors, with the long-ranged forces of the Born charges. A mode's diffusivity sums its couplings to the others by the heat flux, and we gave that sum's delta function a Gaussian's standard deviation of 0.47 meV, which is four spacings of the lower half of the modes. The modes have Bose–Einstein statistics, and the structure is frozen at every temperature. Anharmonicity, the long free paths of sound waves, any electrons' heat and a film's interfaces are left out.", "known_error": "It usually reads low, and it failed its check on changes. For about 35 chalcogenide glasses and films at room temperature, it gave a median of about 0.75 of the measured value, and 0.6 to 1.15 for eight in ten. Most bulk selenides read about 0.7, as did Ge₂Sb₂Te₅, the best-measured film, while one laboratory's films and two Te-rich glasses mostly read high. It followed the changes among bulk Ge–Ga–Se glasses, but among like tellurides it did worse than assuming none. Other temperatures are unchecked, and many such glasses soften or crystallise below 600 K.", "at_300_k_w_per_m_k": 0.17, "along_x_y_and_z_at_300_k_w_per_m_k": [0.159, 0.148, 0.203], "by_temperature_w_per_m_k": {"100 K": 0.149, "150 K": 0.161, "200 K": 0.166, "250 K": 0.168, "300 K": 0.17, "400 K": 0.171, "500 K": 0.172, "600 K": 0.172}}, "dielectric_response": {"method": "Perturbation theory in r²SCAN+rVV10 by our DFT code, on one shifted k-point, with the ions' part from the harmonic modes at Γ. One soft mode can dominate that part in a cell.", "known_error": "These weren't checked against measurements, and defect levels in a quenched cell's gap can inflate them. In 99 chalcogenide cells the electronic constant was a median 6% above that of a method in VASP, and the static one 9%.", "electronic_dielectric_constant": 8.79, "static_dielectric_constant": 13.3, "mean_born_charges_e": {"As": 0.64, "Ga": 2.51, "Se": -1.59}}, "run_times": ["r²SCAN+rVV10 relaxation, perturbation theory with a field and Allen–Feldman sums in our DFT code (98 atoms): 3,240 s on 16 vCPUs (AMD EPYC)."]}